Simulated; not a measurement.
{"material": "amorphous AlNbO₄ on 4H-SiC", "family": "amorphous insulators on GaN and silicon carbide", "design": {"channel": "4H-SiC", "host": "Nb", "guest": "Al", "share": 0.5, "nitrogen": 0}, "what": "one cell of amorphous AlNbO₄", "formula": "Al18Nb18O72", "method": "Quenched from the melt with the learned potential PET-MAD, which also gave the vibrations, and relaxed with its cell in r²SCAN (our DFT code). The gap with vibrations is from one snapshot, so its difference from the gap at rest is noisy. A gap is at Γ. It passes over one filled level for every 20 anions, and up to as many empty ones that are spread over fewer than ten atoms. Our DFT code is version 0.2.0, and VASP is version 6.6.1, in our patched build r10. PET-MAD gives forces in two ways, as the gradient of its energy and by a quicker direct prediction, which needn't agree with it. This cell was quenched with the gradient, and the glasses in the method's own check against measurements with the direct forces. The optical permittivity is from r²SCAN in VASP.", "check_against_measurements": {"summary": "Barriers for holes were compared with 18 photoemission values from three groups, mostly of simple oxides on GaN. A change of insulator within one group's values was 0.63 eV off, against 1.03 eV for predicting no change, but among the metal oxides alone it was hardly better than predicting no change. Barriers for electrons failed the same check (1.6 eV off, no better than no change), and oxynitrides, the interface's own dipole and the other properties are unchecked.", "properties": {"barrier for holes": {"bar": "missed, with an error in a change of 0.63 eV, where 0.5 was allowed and predicting no change gives 1.03", "least_change_taken_as_resolved": "0.65 eV"}}, "failed": {"barrier for electrons": "an error in a change of 1.63 eV, against a bar of 0.50 and 1.60 for predicting no change"}}, "known_limit": "Against 12 measured cases on GaN and SiC, ten of this method's conduction edges were within about 0.8 eV, as often high as low. MgO's was about 3 eV too low, and that of an oxide of Al and Ti 1.5 eV too high. So a change in the barrier for electrons between insulators was no better than predicting none.", "caveats": ["By our own rule, a cell is partly crystallised if its cations' strongest Bragg peak is over half a perfect crystal's. Glassy ones have 0.15 to 0.4 of it, and some lie between.", "The hybrid's gaps of these glasses can miss those of real films by about 2 eV either way. Silica's is 9.9 eV against a measured 8.9 (Afanas'ev and Stesmans, 2000), and MgO's barriers on GaN are 2.3 eV for holes and 0.1 for electrons, against a measured 1.2 and 2.8 (Supardan and colleagues, 2019)."], "quench_ps": 13.8, "partly_crystallised": false, "density_g_cm3": 3.753, "optical_permittivity_zz": 3.455, "gap_ev": {"r2scan": 3.829, "hse06": 4.943, "dielectric_dependent_pbe0": 6.087, "dielectric_dependent_pbe0_with_vibrations": 5.785}, "cations": {"Al": {"anions_around": 4.444, "median_bond_angstrom": 1.789}, "Nb": {"anions_around": 5.667, "median_bond_angstrom": 1.992}}, "largest_force_left_ev_angstrom": 0.052, "structure_from_learned_potential": {"lattice_angstrom": [[11.438, 0.0, 0.0], [0.0, 11.438, 0.0], [0.0, 0.0, 11.438]], "sites_fractional": [["Al", 0.11, 0.6291, 0.4231], ["O", 0.4891, 0.0977, 0.0331], ["O", 0.2816, 0.9707, 0.3301], ["Al", 0.2983, 0.889, 0.7509], ["O", 0.022, 0.0363, 0.3355], ["O", 0.918, 0.6919, 0.723], ["O", 0.2439, 0.1588, 0.0614], ["Nb", 0.3758, 0.1723, 0.16], ["O", 0.7284, 0.1973, 0.1462], ["O", 0.135, 0.3764, 0.2148], ["O", 0.4148, 0.3136, 0.1388], ["O", 0.6797, 0.7982, 0.1018], ["O", 0.5164, 0.5379, 0.4265], ["O", 0.7979, 0.0177, 0.5349], ["Nb", 0.6576, 0.1884, 0.2892], ["Al", 0.8686, 0.9169, 0.6323], ["Nb", 0.7747, 0.7805, 0.2303], ["O", 0.0484, 0.4347, 0.9669], ["Al", 0.8487, 0.1393, 0.7982], ["Nb", 0.3298, 0.6618, 0.0729], ["O", 0.2514, 0.7895, 0.1731], ["Al", 0.0377, 0.5997, 0.6914], ["Nb", 0.6723, 0.4443, 0.9256], ["O", 0.3883, 0.5851, 0.6471], ["O", 0.6622, 0.7217, 0.8537], ["O", 0.1675, 0.2245, 0.6822], ["O", 0.0915, 0.0818, 0.8707], ["Nb", 0.03, 0.3115, 0.6041], ["O", 0.2992, 0.5411, 0.9643], ["O", 0.0128, 0.4508, 0.7162], ["O", 0.4587, 0.7331, 0.009], ["O", 0.7341, 0.1757, 0.7015], ["Al", 0.1483, 0.5523, 0.9431], ["Al", 0.099, 0.7922, 0.8401], ["O", 0.6377, 0.5564, 0.0328], ["Nb", 0.4058, 0.7268, 0.574], ["O", 0.9591, 0.8814, 0.5124], ["O", 0.7735, 0.1293, 0.9322], ["O", 0.2254, 0.5448, 0.3674], ["Nb", 0.5901, 0.8938, 0.7005], ["Al", 0.6568, 0.6024, 0.4527], ["O", 0.8263, 0.3595, 0.9692], ["Al", 0.0304, 0.3538, 0.1037], ["Nb", 0.0734, 0.8143, 0.1008], ["Nb", 0.7729, 0.185, 0.5444], ["Nb", 0.3459, 0.2062, 0.6947], ["O", 0.5173, 0.113, 0.2656], ["Al", 0.3813, 0.5635, 0.3485], ["O", 0.4382, 0.8238, 0.7345], ["O", 0.8156, 0.614, 0.1788], ["Nb", 0.1967, 0.3617, 0.3627], ["Nb", 0.1669, 0.074, 0.3884], ["Al", 0.1113, 0.8351, 0.5474], ["O", 0.6231, 0.2151, 0.4818], ["Nb", 0.7608, 0.6562, 0.7382], ["O", 0.9865, 0.578, 0.3521], ["O", 0.9928, 0.2074, 0.0587], ["O", 0.0938, 0.6688, 0.5706], ["O", 0.5589, 0.7659, 0.5612], ["O", 0.5565, 0.0077, 0.6096], ["O", 0.7977, 0.9261, 0.2963], ["O", 0.1148, 0.6363, 0.8184], ["O", 0.6119, 0.9766, 0.8465], ["O", 0.3708, 0.7212, 0.4026], ["O", 0.3539, 0.3596, 0.7467], ["O", 0.365, 0.3938, 0.3797], ["O", 0.0894, 0.8804, 0.7087], ["O", 0.1435, 0.7814, 0.3967], ["O", 0.3932, 0.5854, 0.1977], ["O", 0.1037, 0.4271, 0.5036], ["Nb", 0.5084, 0.3489, 0.4594], ["O", 0.2766, 0.0419, 0.7296], ["O", 0.9513, 0.7891, 0.1984], ["O", 0.6962, 0.7163, 0.3571], ["O", 0.7068, 0.5993, 0.6002], ["O", 0.4747, 0.1626, 0.7915], ["O", 0.548, 0.4019, 0.6031], ["O", 0.7507, 0.8309, 0.6763], ["O", 0.2705, 0.8234, 0.6038], ["O", 0.267, 0.2007, 0.3027], ["O", 0.9136, 0.0069, 0.7507], ["O", 0.8084, 0.5099, 0.8243], ["O", 0.0957, 0.9745, 0.1031], ["O", 0.239, 0.8344, 0.8789], ["O", 0.9049, 0.3759, 0.1911], ["O", 0.9417, 0.2627, 0.7864], ["Al", 0.2723, 0.8189, 0.3226], ["Al", 0.9317, 0.4021, 0.8533], ["O", 0.118, 0.2346, 0.4491], ["O", 0.9824, 0.1441, 0.6014], ["O", 0.5704, 0.4994, 0.8113], ["O", 0.8744, 0.3202, 0.5421], ["Al", 0.4598, 0.4662, 0.7138], ["O", 0.5977, 0.3394, 0.3122], ["Al", 0.1082, 0.1027, 0.0227], ["Al", 0.8346, 0.2222, 0.0412], ["Nb", 0.5839, 0.1282, 0.9119], ["Al", 0.887, 0.9909, 0.4021], ["O", 0.7498, 0.4894, 0.3963], ["O", 0.6028, 0.2983, 0.9439], ["O", 0.8044, 0.1463, 0.3695], ["O", 0.0016, 0.8126, 0.9553], ["Al", 0.609, 0.7089, 0.9985], ["O", 0.3955, 0.2306, 0.5434], ["O", 0.1554, 0.0062, 0.5362], ["Nb", 0.8622, 0.5049, 0.2833], ["Nb", 0.0893, 0.061, 0.7116], ["O", 0.1405, 0.6546, 0.0576]]}, "structure_after_r2scan": {"lattice_angstrom": [[11.344, 0.096, -0.155], [0.096, 11.536, 0.179], [-0.155, 0.179, 11.197]], "sites_fractional": [["Al", 0.1022, 0.6407, 0.4149], ["O", 0.4803, 0.0907, 0.0431], ["O", 0.2866, 0.9846, 0.332], ["Al", 0.2849, 0.8709, 0.7626], ["O", 0.0427, 0.0511, 0.3457], ["O", 0.9436, 0.6989, 0.7428], ["O", 0.2305, 0.1412, 0.0832], ["Nb", 0.3729, 0.1723, 0.1655], ["O", 0.7173, 0.1667, 0.1219], ["O", 0.1311, 0.3828, 0.2229], ["O", 0.4016, 0.3098, 0.1188], ["O", 0.6871, 0.7858, 0.1011], ["O", 0.5119, 0.5816, 0.4289], ["O", 0.7966, 0.0274, 0.5137], ["Nb", 0.6618, 0.1984, 0.2717], ["Al", 0.8584, 0.9263, 0.6186], ["Nb", 0.7847, 0.7791, 0.2348], ["O", 0.0459, 0.4273, 0.9759], ["Al", 0.8455, 0.1451, 0.7796], ["Nb", 0.3274, 0.6839, 0.0525], ["O", 0.2424, 0.8047, 0.164], ["Al", 0.0498, 0.5929, 0.6893], ["Nb", 0.6654, 0.4365, 0.9197], ["O", 0.38, 0.5771, 0.6407], ["O", 0.6651, 0.7174, 0.8513], ["O", 0.1591, 0.212, 0.6938], ["O", 0.0798, 0.0759, 0.8826], ["Nb", 0.0391, 0.3178, 0.6014], ["O", 0.3075, 0.5451, 0.9723], ["O", 0.0061, 0.451, 0.7123], ["O", 0.4632, 0.7456, 0.9917], ["O", 0.7392, 0.188, 0.6712], ["Al", 0.1534, 0.5384, 0.9583], ["Al", 0.0858, 0.7676, 0.8417], ["O", 0.629, 0.5487, 0.0246], ["Nb", 0.4027, 0.7224, 0.5774], ["O", 0.9583, 0.8863, 0.5107], ["O", 0.7748, 0.124, 0.9134], ["O", 0.2201, 0.5569, 0.3618], ["Nb", 0.59, 0.8839, 0.722], ["Al", 0.6487, 0.6464, 0.479], ["O", 0.8241, 0.3507, 0.9696], ["Al", 0.0161, 0.3508, 0.1184], ["Nb", 0.0668, 0.8032, 0.1038], ["Nb", 0.7996, 0.1983, 0.5204], ["Nb", 0.3384, 0.1811, 0.699], ["O", 0.5211, 0.1259, 0.2758], ["Al", 0.3732, 0.5882, 0.3413], ["O", 0.4329, 0.8139, 0.7374], ["O", 0.799, 0.598, 0.2107], ["Nb", 0.2135, 0.3719, 0.3662], ["Nb", 0.1864, 0.0894, 0.4101], ["Al", 0.1091, 0.8386, 0.5485], ["O", 0.6547, 0.2588, 0.4499], ["Nb", 0.7832, 0.6646, 0.7492], ["O", 0.9744, 0.5623, 0.3804], ["O", 0.9848, 0.2047, 0.0722], ["O", 0.0903, 0.6728, 0.5666], ["O", 0.5647, 0.7513, 0.5729], ["O", 0.5598, 0.9955, 0.6215], ["O", 0.8213, 0.9285, 0.2754], ["O", 0.1278, 0.616, 0.8216], ["O", 0.6116, 0.965, 0.8657], ["O", 0.3605, 0.7393, 0.4037], ["O", 0.3501, 0.34, 0.7303], ["O", 0.3885, 0.4208, 0.3582], ["O", 0.0983, 0.8749, 0.7217], ["O", 0.1346, 0.7923, 0.389], ["O", 0.3956, 0.6219, 0.1923], ["O", 0.1451, 0.4254, 0.5274], ["Nb", 0.5562, 0.4093, 0.4143], ["O", 0.2704, 0.0258, 0.7575], ["O", 0.9554, 0.7541, 0.2094], ["O", 0.7113, 0.7389, 0.3748], ["O", 0.7416, 0.6095, 0.6062], ["O", 0.4837, 0.1493, 0.794], ["O", 0.523, 0.3846, 0.5709], ["O", 0.756, 0.8357, 0.6828], ["O", 0.2654, 0.8153, 0.6076], ["O", 0.2838, 0.2187, 0.3157], ["O", 0.9119, 0.0099, 0.7389], ["O", 0.8115, 0.5132, 0.8337], ["O", 0.0612, 0.9635, 0.1095], ["O", 0.2343, 0.8021, 0.8966], ["O", 0.8957, 0.3756, 0.2124], ["O", 0.9402, 0.2646, 0.7828], ["Al", 0.263, 0.8368, 0.3163], ["Al", 0.9309, 0.3994, 0.8552], ["O", 0.1195, 0.2484, 0.4444], ["O", 0.9751, 0.1551, 0.5913], ["O", 0.57, 0.4783, 0.7883], ["O", 0.8948, 0.3424, 0.5051], ["Al", 0.4513, 0.4448, 0.6927], ["O", 0.6177, 0.356, 0.2559], ["Al", 0.0934, 0.0943, 0.0391], ["Al", 0.8305, 0.2077, 0.0297], ["Nb", 0.5831, 0.1202, 0.9257], ["Al", 0.8985, 0.0019, 0.3868], ["O", 0.7064, 0.4981, 0.4185], ["O", 0.6, 0.2913, 0.9455], ["O", 0.8189, 0.152, 0.3457], ["O", 0.9908, 0.7992, 0.9556], ["Al", 0.61, 0.7021, 0.9978], ["O", 0.3406, 0.1603, 0.5438], ["O", 0.1532, 0.0039, 0.5517], ["Nb", 0.8465, 0.4884, 0.3168], ["Nb", 0.0842, 0.0556, 0.7214], ["O", 0.1384, 0.6457, 0.0652]]}, "run_times": ["r²SCAN and HSE06 on the channel's crystal in our DFT code (8 atoms): 8 s on 16 vCPUs (Intel Xeon).", "melt and quench of the insulator on the channel with PET-MAD, 10 runs (282 atoms): 1,141 to 1,993 s each on 16 vCPUs (AMD EPYC).", "r²SCAN relaxation of the stack in our DFT code, 10 runs (378 atoms): 244 to 596 s each on 16 vCPUs (AMD EPYC, Intel Xeon).", "melt, quench and vibrations of the glass with PET-MAD, on its energy's gradient, 6 runs (108 atoms): 4,153 to 4,322 s each on 4 vCPUs (AMD EPYC).", "r²SCAN relaxation of the glass in our DFT code, 6 runs (108 atoms): 162 to 330 s each on 16 vCPUs (AMD EPYC, Intel Xeon).", "levels of the glass in our DFT code, once with HSE06 and twice with dielectric-dependent PBE0, 6 runs (108 atoms): 221 to 320 s each on 16 vCPUs (AMD EPYC, Intel Xeon)."]}